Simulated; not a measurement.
{"film": "amorphous InGaZnO₄ (cooled at 270 K/ps)", "defect": "one H in an oxygen vacancy", "method": "Plane-wave PAW DFT in VASP 6.6.1, with the potentials In_d, Ga_d_GW, Zn, O and H, at 450 eV, in a periodic amorphous cell of about 72 metal atoms, made self-consistent at the one k-point (¼, ¼, ¼). Each run begins with a rough one in PBEsol, which in a charged cell gives a BRMIX warning, as it starts from neutral atoms. Every run is a single point at a structure that r²SCAN relaxed in our DFT code, in a cell that a learned potential had quenched. A defect's structure is a minimum from a search about one site. It needn't be the lowest there, nor its charge the stable one. The cell has one defect for about 100 O, and a uniform background cancels any charge. Its O are matched to the perfect film's by the least movement, which also names any vacant site, and a distance from the defect is from the nearest of that site and its H. r²SCAN and LAK are meta-GGAs, and HSE06 is a screened hybrid. A quadrupole coupling, as NMR sees it, is C_Q = eQV_zz/h, where V_zz is the largest principal value in size of the electric field gradient at the nucleus, with the atoms at rest and no spin. η is that tensor's asymmetry, from 0 to 1, and near 1 the sign of C_Q means little. Q is 2.85783 for ²H, −25.58 for ¹⁷O, 772 for ¹¹⁵In, 107 for ⁷¹Ga and 122 for ⁶⁷Zn, in mb (Pyykkö, Mol. Phys. 116, 1328, 2018), the last good to 8%. The cores are frozen, so their polarisation is left out. The atoms described are any H, any hydroxyl's O, the nearest metal to any H on metal and, where electrons are trapped, the nearby metal or pair of metals whose spheres gain most s electrons in r²SCAN. Beside an H, those must also match the metals that hold the electrons in our DFT code. If that leaves no O or no metal, the most changed one is added, which is that within 4 Å whose 1s level the defect moves most, up or down. In, Ga and Zn count as bonded to O within 2.65, 2.35 and 2.5 Å, and to H within 2.45, 2.2 and 2.25, and H to O within 1.3.", "film's_making": "The film is modelled by 8 cubic, periodic and stoichiometric cells of 168 atoms, with no surface and no hydrogen of their own. A learned potential cooled each from a melt, at 270 K/ps from 1,900 to 700 K, at no pressure. r²SCAN relaxed the cells to zero pressure, though a cube keeps a shear stress of about 1 GPa, and aged them: it put a vacancy (neutral, and +2) or a proton at each O, or a hydride beside each metal atom, relaxed, undid that and relaxed again, and kept any form that was over 0.04 eV lower with no O–O or metal–metal bond. A wider search can still find lower ones. A sputtered or ALD film isn't made so, and its structure may differ.", "known_errors": "Against PySCF's r²SCAN with all electrons in 11 small molecules, the gradients at In, Ga and Zn were on average 10 to 12% too small with the usual potentials, and 2 to 4% with semicore ones, which free the next s and p shells. With either they were about 4% too small at O, and 3% too large at H. In four cells of amorphous InGaZnO₄, semicore potentials raised In's by 10%, Ga's by 9% and Zn's by 4%. No value here is corrected for that. In five defects' cells with the usual potentials, a cutoff of 600 eV or four k-points moved an element's in r²SCAN by under 1% on average. No larger cell was tried, and no second code has repeated a film.", "lab_check": "Against seven measured couplings of Zn, Ga and O in crystalline oxides and hydroxides, r²SCAN's median miss was 20%, which misses our bar of 15%, LAK's 20% and HSE06's 18%. r²SCAN's were 20 to 26% too small at three Ga, 43% at the one Zn, and up to 17% too large at three O. With semicore potentials, which we tried afterwards, its median miss was 18%. We found none at In or H, or in a film.", "series": "Quadrupole couplings: single H atoms in oxygen vacancies in amorphous InGaZnO₄ (cooled at 270 K/ps)", "cell": {"name": "cell 8, site 107", "atoms_with_no_defect": "In24 Ga24 Zn24 O96", "side_Å": 12.96, "film's_density_g/cm³": 5.75}, "charge": "+1", "hydrogen_is": "H on metal", "metals_about_the_vacant_site_in_the_perfect_film": "GaZn3", "atoms_within_4_Å_of_the_defect_or_described_below,_by_their_numbers_in_this_cell,_xyz_in_Å": "the vacant site: -0.49 -0.27 -0.08; H 167: 0.00 0.00 0.00; Ga 46: -0.65 1.29 0.78; Zn 56: 1.48 0.14 -1.12; Zn 60: -1.04 -1.52 1.51; O 152: -1.73 0.24 1.81; O 102: -0.74 -2.63 -0.67; O 145: 2.70 -0.19 0.24; O 83: 0.85 1.72 -1.95; Zn 69: -2.54 -1.80 -1.14; O 75: -1.72 2.20 -0.42; Zn 51: -1.10 1.60 -2.23; O 120: 0.56 2.39 1.62; O 126: 1.23 -1.39 -2.32; O 90: -2.68 -2.43 0.79; Ga 36: 0.89 -3.03 -1.46; O 111: 0.70 0.21 3.36; O 140: -1.21 0.14 -3.44; Ga 29: 1.76 1.59 2.81; O 88: -0.10 -2.50 2.82; O 115: -4.03 -0.61 -1.41; Ga 24: 0.35 -0.83 -3.84", "nuclei": [{"nucleus": "²H of atom 167", "is": "an H on metal", "neighbours_(and_how_many_O_each_metal_has)": "Ga at 1.64 Å (3 O), Zn at 1.86 Å (3 O); nearest O at 2.52 and 2.71 Å", "C_Q_MHz": {"r²SCAN": 0.059, "LAK": 0.062, "HSE06": 0.061}, "η": {"r²SCAN": 0.42, "LAK": 0.42, "HSE06": 0.44}}, {"nucleus": "¹⁷O of atom 102", "is": "the most changed O within 4 Å", "neighbours_(and_how_many_O_each_metal_has)": "Ga at 1.86 Å (4 O), Ga at 1.99 Å (5 O), Zn at 2.04 Å (4 O), Zn at 2.47 Å (4 O)", "from_the_defect_Å": 2.45, "in_the_perfect_film": "Ga at 1.82 Å (4 O), Ga at 1.94 Å (5 O), Zn at 1.99 Å (4 O)", "moved_from_there_Å": 0.5, "in_the_perfect_film_in_r²SCAN": {"C_Q_MHz": 4.6, "η": 0.85}, "C_Q_MHz": {"r²SCAN": -3.21, "LAK": -2.98, "HSE06": -3.38}, "η": {"r²SCAN": 0.77, "LAK": 0.82, "HSE06": 0.75}}, {"nucleus": "⁷¹Ga of atom 46", "is": "the nearest metal to an H on metal", "neighbours": "O at 1.83, 1.83 and 1.84 Å; H at 1.64 Å; nearest metal Zn at 2.93 Å", "from_the_defect_Å": 1.64, "in_the_perfect_film": "O at 1.84, 1.84, 1.85 and 1.89 Å; nearest metal Zn at 2.76 Å", "moved_from_there_Å": 0.23, "in_the_perfect_film_in_r²SCAN": {"C_Q_MHz": 17.6, "η": 0.15}, "C_Q_MHz": {"r²SCAN": 10.5, "LAK": 10.2, "HSE06": 10.8}, "η": {"r²SCAN": 0.88, "LAK": 0.9, "HSE06": 0.88}}], "other_atoms_within_4_Å": {"columns": "the atom (and its neighbours), its distance from the defect in Å, C_Q in MHz in the perfect film in r²SCAN, the same here in r²SCAN, LAK and HSE06, and η here in r²SCAN", "rows": ["Zn 56 (3 O and 1 H, was 4 O) 1.86 -16.2 34.8 35.3 35.4 0.63", "Zn 60 (4 O) 2.10 -23.6 36.2 36.8 36.5 0.53", "O 152 (InGaZn) 2.33 4.84 5.50 5.09 5.74 0.14", "O 145 (In2Zn) 2.71 4.34 4.31 3.89 4.58 0.25", "O 83 (GaZn2) 2.74 4.55 4.63 4.33 4.75 0.72", "Zn 69 (4 O) 2.77 -22.0 34.5 35.3 34.8 0.60", "O 75 (Ga2Zn) 2.78 4.25 4.56 4.32 4.65 0.75", "Zn 51 (4 O) 2.91 20.7 -22.0 -22.2 -23.0 0.78", "O 120 (InGa2) 2.94 5.32 5.12 4.87 5.24 0.46", "O 126 (Ga2Zn) 2.97 4.35 4.78 4.41 4.95 0.58", "O 90 (Ga2Zn2) 3.20 -2.94 -2.56 -2.40 -2.69 0.33", "Ga 36 (4 O) 3.38 -17.5 -14.7 -14.8 -15.2 0.89", "O 111 (InGa2) 3.44 4.62 4.47 4.22 4.62 0.38", "O 140 (GaZn2) 3.45 4.22 3.89 3.72 3.99 0.59", "Ga 29 (4 O) 3.68 14.1 -13.8 -13.9 -14.3 0.86", "O 88 (In2GaZn) 3.69 2.82 3.20 3.07 3.31 0.73", "O 115 (In2Zn) 3.80 5.88 5.27 4.73 5.59 0.85", "Ga 24 (4 O) 3.88 -10.5 10.3 10.3 10.6 0.96"]}, "run_times": ["r²SCAN ground state, with core levels and field gradients, in VASP, 2 runs (168 atoms): 699 to 765 s each on 16 vCPUs (AMD EPYC, Intel Xeon).", "LAK ground state, with core levels and field gradients, in VASP (168 atoms): 573 s on 16 vCPUs (AMD EPYC).", "HSE06 ground state, with core levels and field gradients, in VASP (168 atoms): 3,503 s on 16 vCPUs (AMD EPYC)."]}